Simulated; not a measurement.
{"formula": "Cu2ZnSiS4", "space_group": "Pmn2_1", "property": "point defect", "of": {"defect": "Tm on Cu's site"}, "method": {"name": "r²SCAN supercell at one k-point, searched from several starting structures in PBEsol, corrected for its size, and set against HSE06's band edges, with the 4f electrons of Tm held in the core, as many as Tm³⁺ has", "program": "VASP 6.6.1, with our DFT code for the band edges and the permittivity, and pydefect 0.10.1 for the correction", "known_error": "This sort of defect wasn't checked systematically, but donors' levels deeper than 0.1 eV were 0.4 eV from measured ones on average, and anion vacancies' 0.6 eV; any level at which the 4f shell of Tm gains or loses an electron is missing, and so is any charge that needs one; formation energies were 0.5 eV off for Schottky and Frenkel pairs, nearly all in halides, and a like calculation of neutral oxygen vacancies was 0.8 eV off."}, "notes": ["Charges from +2 to −2 were calculated, in a supercell of 64 atoms whose images lie 11.5 Å apart. There, at one mean-value k-point, away from Γ, VASP relaxed 17 defect structures with PBEsol, and then, with r²SCAN, the best at each charge that the defect held. A relaxation stops, often at its first step in the second functional, once it is predicted to gain under 4 meV more in the first or 8 meV in the second, and that gain is counted. One that runs out of steps may have up to 50 meV left. The size correction (after Kumagai and Oba) uses a static permittivity of 8.2 to 9.2 by axis.", "The remaining notes are on the crystal's structure and ground state.", "r²SCAN puts Cu's and Ag's filled d levels too high, so such a compound's gap is typically 0.6 to 1.1 eV too narrow, and can close."], "caution": "Some of these results are doubtful; see the notes after them.", "values": {"host_band_gap_eV": 2.67, "stable_charges": [2, 0, -2], "transition_levels": [{"charges": "+2/0", "above_valence_band_eV": 1.59, "below_conduction_band_eV": 1.08}, {"charges": "0/-2", "above_valence_band_eV": 2.54, "below_conduction_band_eV": 0.13}], "formation_energy_with_fermi_level_at_valence_band_top_eV": {"+2": 0.88, "+1": 2.59, "0": 4.05, "-1": 6.81, "-2": 9.12}, "formation_energy_with_fermi_level_in_mid_gap_eV": 3.55, "growth_for_these_energies": {"favours_the_defect": "most", "chemical_potentials_from_elements_at_0_K_eV": {"Tm": -4.43, "Cu": -0.06}, "in_equilibrium_with": ["solid Cu₄Si from our own calculations", "solid SiS₂ from the Materials Project", "solid ZnS from the Materials Project", "solid Tm₃CuSiS₇ (structure by analogy)"]}, "capture_of_a_carrier": {"charge_before": 0, "captures": "hole", "zero_phonon_line_eV": 1.46, "relaxation_energy_eV": 0.7, "mean_phonon_energy_meV": 31, "huang_rhys_factor": 22.9, "classical_barrier_to_nonradiative_capture_eV": 0.2, "emission_peak_if_radiative_eV": 0.76, "emission_width_at_300_K_eV": 0.47}}, "structure": {"cell": {"a": 7.311, "b": 6.41, "c": 6.116}, "sites": [["Cu", "4b", 0.248, 0.1717, 0], ["Zn", "2a", 0, 0.3483, 0.4908], ["Si", "2a", 0, 0.6702, 0.9897], ["S", "2a", 0, 0.3553, 0.8738], ["S", "2a", 0, 0.6804, 0.3405], ["S", "4b", 0.2371, 0.8341, 0.8712]], "relaxed_in": "r²SCAN", "starting_structure": "a measured one from the Crystallography Open Database"}, "ground_state": {"method": "r²SCAN", "program": "our DFT code", "energy_above_hull_meV_per_atom": 0, "magnetic_order": "none"}, "notes_on_the_results": {"notes": ["Aligned by the mean electrostatic potential, HSE06's valence-band top lies 0.72 eV below r²SCAN's, and its conduction-band bottom 0.14 eV above r²SCAN's, whose gap is 1.80 eV with the supercell's settings. Unless it is said below, a deep level stays put while those edges move, so its depth changes by that edge's shift.", "The level (+2/0) takes more than one electron at once (negative U), and there the charge +1 lies 0.13 eV higher. The level (0/−2) takes more than one electron at once (negative U), and there the charge −1 lies 0.23 eV higher.", "At a charge of +2, it has 4 S at 2.51 to 2.56 Å, where Cu had 4 S at 2.27 to 2.30 Å. At a charge of 0, it has 4 S at 2.42 to 2.72 Å and 1 Si at 2.77 Å, where Cu had 4 S at 2.27 to 2.30 Å, and lies 0.6 Å off the site, and one S atom has moved 0.8 Å away from the defect's site. At a charge of −2, it has 4 S at 2.51 to 2.71 Å and 2 Si at 2.96 Å, where Cu had 4 S at 2.27 to 2.30 Å, and lies 0.5 Å off the site, and 2 S atoms have moved 0.7 to 0.8 Å off their sites.", "At a charge of 0 the defect can capture a hole from the valence-band top, which frees 1.46 eV. The atoms then move, by 4.5 amu^½ Å in mass-weighted distance, and give 0.70 eV to phonons, so the emission peaks at 0.76 eV. Of that relaxation, 0.04 eV is the correction for the cell's size, mostly for the ions' polarisation beyond it. The motion and its forces are only those within the cell. By the forces that set off that motion, the phonons' mean energy is 31 meV, and so the Huang–Rhys factor is 23. That makes the band 0.35 eV wide at half its height in the cold, and 0.47 eV at 300 K. The two states' parabolas cross 0.20 eV up, which is the classical barrier to capture without light. Any error in HSE06's gap passes into these energies. This capture is at the level (+1/0), 1.46 eV above the valence-band top and 1.21 eV below the conduction-band bottom. That isn't among the levels above, since the state at a charge of +1 misses being stable by 0.13 eV where it comes nearest. In that state, with one unpaired electron and 47% of the atoms' spin on one Tm and one Si, it has 4 S at 2.50 to 2.66 Å, where Cu had 4 S at 2.27 to 2.30 Å, and lies 0.5 Å off the site. Stiff modes rule the phonons' mean energy, so the Huang–Rhys factor is a lower bound. This isn't the light of a transition within Tm's own d or f shells, which wasn't calculated. In our tests in GaN, this method's emission peaks were 0.15 to 0.9 eV too low.", "The 4f electrons of Tm are held in the core, so any band edge, level or trapping that they would bring is left out. That near the conduction-band bottom, and at so high a charge, (0/−2) may not lie in the gap at all, given the error of the correction for the cell's size.", "The level (0/−2) lies inside r²SCAN's own conduction band, and would leave the gap if it moved with that edge to HSE06's. Only the nearest neighbours are listed, so longer bonds may be left out. HSE06 often makes so wide a gap too narrow, by a few tenths of an eV or, in the widest, by over 2 eV, so levels may lie further from one edge or both than is given, and one just inside the true gap may be missed. The edges' error also passes into the formation energies of charged states, and of those with a shallow or localised carrier.", "Another form of this crystal is 2 meV per atom lower, so this one may be unstable to a distortion that this supercell can't hold."]}, "run_times": {"this_property": ["Our DFT code, r²SCAN single point (16 atoms, 36 k-points): 14 s on 4 vCPUs (AMD EPYC).", "Our DFT code, HSE06 single point with band energies (16 atoms, 36 k-points, bands at 1 k-point): 91 s on 16 vCPUs (AMD EPYC).", "Our DFT code, r²SCAN single point with band energies (16 atoms, 64 k-points, bands at 4 k-points): 20 s on 4 vCPUs (AMD EPYC).", "Our DFT code, r²SCAN DFPT Γ-point phonons, permittivity and Born charges with their ground state (16 atoms, 54 k-points, 54-point k-mesh for the density and further k-points of its own for the field's response): 68 s on 16 vCPUs (AMD EPYC).", "pydefect, finite-size charge corrections, 18 runs: 2 to 3 s each on 4 vCPUs, summing to 37 s.", "Its runs, timed or not, include those on the perfect crystal, and any on an element, but not those behind its hull of competing phases."]}}